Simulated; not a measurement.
{"material": "amorphous Al₂O₃", "defect": "Sb in place of Al", "method": "These results are calculated by density functional theory, in the hybrid HSE06 unless a key names another functional. The film is modelled by 6 periodic cells, with no surface, which were chosen from 8 for a low energy and a wide gap. First the learned potential PET-MAD-S 1.6 quenched them from the melt at about 60 K/ps, with springs to keep hot anions from pairing. r²SCAN then aged each by keeping whichever of over 100 local disturbances lowered it, and r²SCAN+rVV10 relaxed it to zero stress. Plain r²SCAN then relaxed its atoms once more. Each site is a random Al atom of a cell. The film only relaxes about the defect, and isn't melted or annealed with it, so an impurity that was there during growth may be bonded otherwise. Our plane-wave PAW DFT code relaxed each charge at fixed volume and spin, first in r²SCAN (500 eV) from distorted starts and from the neighbouring charges' structures, and then in HSE06 (450 eV) from the best of those, at the k-point (¼, ¼, ¼), with Γ too for the band edges. Spin–orbit coupling and zero-point motion are left out. Charged cells have Kumagai and Oba's correction, and vertical levels that of Gake et al., both in our own code, with the film's dielectric constants from perturbation theory in r²SCAN, at Γ in one to three of its cells.", "known_error": "In our tests, mostly on vacancies, H and main-group guests in oxides and nitrides, a site's thermodynamic level in HSE06 moved by 0.05 eV in VASP at the same structures (root mean square), by 0.2 in a cell four times as large, and by 0.2 with 60% more starts, which moved a mean of six sites by 0.1. Most hardly moved, and a few by 1 eV or more. Those starts moved HSE06's vertical levels by 0.4 eV, and formation energies in both HSE06 and r²SCAN by 0.2, apart from two sites in Si₃N₄. Where we compared them, HSE06's gaps of such cells lay from about 1.5 eV under measured ones (SiO₂ and AlN) to about 1 over (Nb₂O₅), so whether a level near an edge is in a real film's gap isn't settled.", "check_against_measurements": "In HSE06, eleven vertical levels in amorphous oxides were 0.9 eV from measured absorption, photoemission and detrapping energies (root mean square), which misses our bar of 0.6, though an absorption also has the attraction that these leave out. The error in a change was 1.2 eV, against 2.1 for predicting none. HSE06's thermodynamic levels in two silicate glasses failed against redox potentials in melts: under 80% of pairs were in order, and changes were worse than predicting none. A melt compensates each charge and these cells don't, and the errors follow the defect's charge, by about 1 eV for each unit.", "definitions": "A level is the Fermi level at which two relaxed charges are equal in energy, whatever barrier lies between them. A vertical level keeps the atoms of its first charge, and has no attraction between electron and hole. Each method's edges are its own highest filled and lowest empty levels of the same cell with nothing added. They can be tail states, and they and the film's own traps can lie on the miscoordinated atoms that a fast quench leaves. U is the level at which a charge gains an electron less that at which it loses one. It is given only at sites where every carrier is on or beside the defect, and the spin on the Sb changes in both steps with no bond between anions made or broken, so its mean needn't be the difference of the mean levels. A carrier counts as spread if under about half of it lies in a sphere of 15 atoms' volume. So small a cell can't hold a shallow, hydrogen-like state. A state with no unpaired electron is spin-restricted. Each method has its own state of each charge, which is the lowest that it found, except that one with a spread carrier has to be 0.7 eV lower to count, and one with a carrier trapped elsewhere 0.5 eV. Charges that weren't tried can be lower, as the film itself can trap further carriers. A bond is any contact within 0.45 Å of the covalent radii's sum that no third atom bridges at over 80°. Formation energies have the Fermi level at the method's own valence edge, and exchange atoms with rhombohedral Sb and fcc Al. They leave out what the glass itself gained, where undoing the defect shows a gain. If the Sb held all the change, its formal valence would be the charge plus 3. An atom's spin or share is that in its Voronoi cell.", "charges_tried": ["+2", "+1", "0", "−1"], "site": "2 of 6", "place_angstrom": [2.22, 7.5, 3.26], "bonds_of_the_Al_that_was_there_in_r2scan": "O at 1.70, O at 1.72, O at 1.78, O at 1.82 Å", "the_host_cells_atoms_by_number_of_bonds_in_r2scan": {"Al": {"4": 15, "5": 23, "6": 6}, "O": {"3": 53, "4": 13}}, "structure_before_relaxing_made_from_the_r2scan_host": {"lattice_angstrom": [[10.613, 0.201, -0.081], [0.205, 10.437, 0.081], [-0.082, 0.079, 10.507]], "positions_angstrom": {"Al1": [0.09, 1.56, 0.84], "Al2": [10.36, 4.73, 2.03], "Al3": [6.08, 9.12, 5.41], "Al4": [9.08, 7.19, 0.72], "Al5": [10.92, 10.19, 6.19], "Al6": [1.1, 4.56, 4.69], "Al7": [6.62, 8.23, 0.24], "Al8": [9.06, 8.56, 5.36], "Al9": [1.17, 6.33, 0.69], "Al10": [4.14, 3.89, 6.07], "Al11": [7.08, 5.2, 1.77], "Al12": [8.58, 2.74, 2.85], "Al13": [2.58, 0.48, 10.49], "Al14": [9.51, 4.34, 10.03], "Al15": [2.23, 0.08, 2.8], "Al16": [2.49, 2.92, 2.47], "Al17": [5.13, 1.25, 6.06], "Al18": [7.21, 7.86, 8.08], "Al19": [0.53, 5.56, 7.91], "Al20": [8.42, 10.6, 7.16], "Al21": [1.73, 3.21, 9.79], "Al22": [7.7, 0.56, 4.2], "Al23": [4.94, 3.39, 0.65], "Al24": [4.23, 6.46, 1.15], "Al25": [4.42, 6.78, 4.52], "Al26": [8.57, 10.39, 1.24], "Al27": [3.4, 0.84, 7.99], "Al28": [3.11, 9.39, 5.75], "Al29": [7.22, 7.48, 3.51], "Al30": [3.38, 5.25, 9.05], "Al31": [4.31, 8.61, 8.99], "Al32": [5.32, 0.55, 1.58], "Al33": [9.28, 2.84, 5.79], "Al34": [1.35, 7.0, 5.89], "Al35": [0.6, 8.96, 0.97], "Al36": [8.89, 1.88, 8.99], "Al37": [0.77, 8.59, 8.83], "Al38": [8.07, 4.79, 7.88], "Al39": [5.87, 0.5, 9.29], "Al40": [1.98, 2.05, 5.36], "Al41": [5.67, 2.74, 3.42], "Al42": [5.21, 6.2, 7.2], "Al43": [8.29, 5.3, 4.63], "O44": [8.32, 8.74, 7.01], "O45": [2.55, 9.13, 3.89], "O46": [5.61, 7.96, 4.1], "O47": [4.9, 7.86, 0.37], "O48": [7.68, 9.16, 4.2], "O49": [2.32, 1.61, 3.64], "O50": [1.3, 4.11, 2.92], "O51": [4.42, 4.56, 7.69], "O52": [2.65, 3.84, 5.13], "O53": [8.09, 3.51, 9.12], "O54": [4.93, 5.49, 5.53], "O55": [3.56, 0.18, 1.6], "O56": [6.92, 5.65, 3.52], "O57": [7.93, 7.68, 9.81], "O58": [6.89, 6.04, 7.9], "O59": [4.64, 10.19, 5.4], "O60": [0.76, 0.08, 1.77], "O61": [8.58, 7.0, 4.72], "O62": [9.1, 1.82, 7.19], "O63": [3.36, 1.94, 6.51], "O64": [9.35, 4.43, 3.54], "O65": [6.83, 9.94, 0.89], "O66": [7.57, 0.63, 8.7], "O67": [8.4, 4.39, 6.17], "O68": [5.33, 2.82, 5.15], "O69": [6.1, 9.01, 8.99], "O70": [10.71, 7.76, 10.08], "O71": [4.14, 6.87, 8.51], "O72": [3.13, 7.54, 5.64], "O73": [3.75, 6.57, 2.88], "O74": [10.49, 2.8, 9.6], "O75": [10.85, 8.54, 5.49], "O76": [1.85, 2.16, 0.93], "O77": [9.48, 8.92, 1.32], "O78": [8.15, 2.31, 4.53], "O79": [1.4, 6.33, 4.22], "O80": [1.78, 4.55, 8.55], "O81": [2.77, 6.14, 10.64], "O82": [0.5, 5.4, 6.19], "O83": [0.35, 2.83, 5.37], "O84": [1.73, 7.82, 1.67], "O85": [5.88, 7.9, 6.69], "O86": [1.59, 0.27, 5.76], "O87": [7.36, 7.29, 1.71], "O88": [10.36, 6.49, 1.81], "O89": [0.6, 4.6, 0.35], "O90": [8.48, 0.91, 2.59], "O91": [5.16, 1.19, 7.84], "O92": [9.6, 5.42, 8.55], "O93": [9.32, 0.88, 0.03], "O94": [9.36, 10.47, 5.44], "O95": [4.26, 3.12, 2.33], "O96": [1.21, 7.22, 7.77], "O97": [6.96, 3.41, 2.33], "O98": [9.81, 3.02, 1.61], "O99": [6.74, 0.37, 5.86], "O100": [2.28, 1.61, 9.1], "O101": [5.49, 5.13, 0.93], "O102": [5.94, 1.0, 3.18], "O103": [5.6, 1.76, 0.26], "O104": [8.56, 5.19, 0.74], "O105": [3.3, 9.5, 7.62], "O106": [3.5, 3.78, 10.14], "O107": [4.25, 10.33, 9.73], "O108": [1.6, 9.6, 10.1], "O109": [10.49, 9.99, 7.86], "Sb110": [2.22, 7.5, 3.26]}}, "gap_in_hse06_ev": 5.55, "gap_in_r2scan_ev": 4.45, "levels": [{"charges": "+2/+1", "above_valence_edge_in_hse06_ev": 2.29, "below_conduction_edge_in_hse06_ev": 3.26, "above_valence_edge_in_r2scan_ev": 1.35}, {"charges": "+1/0", "above_valence_edge_in_hse06_ev": 1.38, "below_conduction_edge_in_hse06_ev": 4.17, "above_valence_edge_in_r2scan_ev": 0.52}, {"charges": "0/−1", "above_valence_edge_in_hse06_ev": 5.47, "below_conduction_edge_in_hse06_ev": 0.09, "above_valence_edge_in_r2scan_ev": 4.53}, {"charges": "+2/0", "above_valence_edge_in_hse06_ev": 1.84, "below_conduction_edge_in_hse06_ev": 3.72, "above_valence_edge_in_r2scan_ev": 0.93}], "vertical_levels": [{"from_charge": "+2", "to_charge": "+1", "above_valence_edge_in_hse06_ev": 4.33, "below_conduction_edge_in_hse06_ev": 1.22}, {"from_charge": "+1", "to_charge": "+2", "above_valence_edge_in_hse06_ev": 0.42, "below_conduction_edge_in_hse06_ev": 5.13}, {"from_charge": "+1", "to_charge": "0", "above_valence_edge_in_hse06_ev": 3.82, "below_conduction_edge_in_hse06_ev": 1.73}, {"from_charge": "0", "to_charge": "+1", "above_valence_edge_in_hse06_ev": 0.03, "below_conduction_edge_in_hse06_ev": 5.52}, {"from_charge": "−1", "to_charge": "0", "above_valence_edge_in_hse06_ev": 3.63, "below_conduction_edge_in_hse06_ev": 1.92}], "u_by_charge_in_hse06_ev": {"+1": -0.91, "0": 4.09}, "states_in_hse06": [{"charge": "+2", "unpaired_electrons": 0, "lowest_of_the_charges_tried_at_fermi_levels": "below 1.84 eV", "formation_energy_in_r2scan_ev": 3.35, "correction_included_in_hse06_ev": 1.34, "bonds_of_the_added_Sb": "O at 1.85, O at 1.88, O at 1.90, O at 1.97, O at 2.04 Å", "unpaired_electrons_tried_in_either_method": [0], "starts": {"HSE06": 1, "r²SCAN": 12}, "largest_force_ev_per_angstrom": 0.012, "relaxed_positions_of_atoms_that_moved_over_0.15_angstrom": {"Al15": [2.26, 0.24, 2.73], "Al24": [4.3, 6.4, 0.98], "Al25": [5.22, 6.27, 4.09], "Al29": [7.36, 7.64, 3.41], "Al34": [1.17, 7.01, 6.0], "O45": [2.71, 9.33, 3.85], "O72": [2.84, 7.66, 5.56], "O73": [3.93, 6.39, 2.83], "O79": [1.24, 6.3, 4.26], "O84": [1.84, 7.78, 1.8], "Sb110": [2.48, 7.49, 3.56]}}, {"charge": "+1", "unpaired_electrons": 1, "carriers": "on or beside the defect", "formation_energy_in_r2scan_ev": 4.69, "correction_included_in_hse06_ev": 0.42, "bonds_of_the_added_Sb": "O at 1.90, O at 1.95, O at 1.96, O at 2.18, O at 2.24 Å", "atoms_with_most_spin": [{"atom": "Sb110", "spin": 0.36}, {"atom": "O73", "spin": 0.22, "from_the_added_atom_angstrom": 2.2, "bonds": "Al at 1.75, Al at 1.78, Sb at 2.24 Å"}, {"atom": "O72", "spin": 0.12, "from_the_added_atom_angstrom": 2.2, "bonds": "Al at 1.79, Al at 1.80, Sb at 2.18 Å"}, {"atom": "O45", "spin": 0.1, "from_the_added_atom_angstrom": 1.9, "bonds": "Al at 1.71, Sb at 1.95, Al at 2.00 Å"}], "unpaired_electrons_tried_in_either_method": [1], "starts": {"HSE06": 1, "r²SCAN": 16}, "largest_force_ev_per_angstrom": 0.035, "relaxed_positions_of_atoms_that_moved_over_0.15_angstrom": {"Al15": [2.22, 0.23, 2.78], "Al24": [4.36, 6.3, 0.9], "Al25": [5.22, 6.2, 3.97], "Al28": [3.03, 9.51, 5.88], "Al29": [7.37, 7.61, 3.39], "Al34": [1.2, 7.06, 6.0], "Al35": [0.69, 8.89, 1.07], "O45": [2.42, 9.38, 3.98], "O46": [5.68, 7.89, 3.96], "O72": [2.85, 7.73, 5.74], "O73": [4.1, 6.04, 2.64], "O84": [1.86, 7.74, 1.82], "O86": [1.51, 0.37, 5.88], "O101": [5.65, 5.02, 0.7], "O108": [1.69, 9.49, 10.17], "Sb110": [2.69, 7.5, 3.58]}}, {"charge": "0", "unpaired_electrons": 0, "carriers": "on or beside the defect", "lowest_of_the_charges_tried_at_fermi_levels": "above 1.84 eV and below 5.47 eV", "formation_energy_in_r2scan_ev": 5.21, "bonds_of_the_added_Sb": "O at 1.92, O at 1.99, O at 2.17, O at 2.23 Å", "unpaired_electrons_tried_in_either_method": [0, 2], "starts": {"HSE06": 2, "r²SCAN": 32}, "largest_force_ev_per_angstrom": 0.013, "relaxed_positions_of_atoms_that_moved_over_0.15_angstrom": {"Al3": [5.94, 9.11, 5.33], "Al5": [10.86, 10.2, 6.35], "Al6": [0.9, 4.51, 4.65], "Al8": [8.97, 8.58, 5.5], "Al10": [4.08, 4.03, 5.92], "Al12": [8.52, 2.52, 2.76], "Al13": [2.59, 0.3, 10.54], "Al20": [8.23, 10.66, 7.16], "Al25": [4.1, 6.83, 4.3], "Al35": [0.7, 8.92, 0.71], "Al37": [0.93, 8.43, 8.75], "Al42": [5.15, 6.28, 7.06], "O44": [8.29, 8.83, 7.13], "O45": [2.28, 9.21, 3.92], "O51": [4.37, 4.62, 7.56], "O54": [4.78, 5.62, 5.4], "O56": [7.07, 5.59, 3.51], "O60": [1.01, 0.1, 1.38], "O61": [8.5, 7.04, 4.85], "O64": [9.7, 4.69, 3.76], "O73": [3.86, 6.22, 2.73], "O75": [10.81, 8.48, 5.74], "O76": [1.86, 2.38, 0.98], "O77": [9.57, 8.96, 1.1], "O90": [8.49, 0.75, 2.61], "O93": [9.3, 1.02, 0.08], "O96": [1.37, 7.04, 7.81], "O98": [9.87, 3.0, 1.79], "O100": [2.22, 1.48, 9.21], "O101": [5.6, 5.07, 0.82], "O106": [3.61, 3.74, 10.02], "O108": [1.9, 9.28, 9.99], "O109": [10.63, 9.94, 8.02], "Sb110": [0.61, 7.93, 3.36]}}, {"charge": "−1", "unpaired_electrons": 1, "carriers": "on or beside the defect", "lowest_of_the_charges_tried_at_fermi_levels": "above 5.47 eV", "formation_energy_in_r2scan_ev": 9.74, "correction_included_in_hse06_ev": -0.02, "bonds_of_the_added_Sb": "O at 1.97, O at 2.14, O at 2.19 Å", "atoms_with_most_spin": [{"atom": "Sb110", "spin": 0.44}], "unpaired_electrons_tried_in_either_method": [1], "starts": {"HSE06": 2, "r²SCAN": 17}, "largest_force_ev_per_angstrom": 0.035, "relaxed_positions_of_atoms_that_moved_over_0.15_angstrom": {"Al1": [0.17, 1.71, 0.82], "Al5": [10.88, 10.19, 6.34], "Al6": [0.91, 4.56, 4.64], "Al10": [4.09, 4.08, 5.86], "Al12": [8.5, 2.51, 2.73], "Al13": [2.59, 0.28, 10.54], "Al20": [8.28, 10.66, 7.17], "Al21": [1.88, 3.14, 9.78], "Al25": [4.03, 6.91, 4.27], "Al29": [7.1, 7.42, 3.57], "Al35": [0.76, 8.9, 0.8], "Al37": [0.87, 8.44, 8.78], "Al42": [5.13, 6.32, 7.02], "O46": [5.46, 7.96, 4.04], "O48": [7.55, 9.15, 4.29], "O50": [1.35, 4.26, 2.88], "O51": [4.35, 4.65, 7.51], "O54": [4.76, 5.67, 5.35], "O56": [7.08, 5.58, 3.48], "O60": [1.06, 0.12, 1.37], "O61": [8.26, 6.99, 5.06], "O64": [9.71, 4.76, 3.79], "O73": [3.9, 6.2, 2.73], "O75": [10.82, 8.48, 5.78], "O76": [1.85, 2.43, 0.98], "O77": [9.58, 8.97, 1.09], "O88": [10.31, 6.61, 1.9], "O89": [0.5, 4.73, 0.42], "O90": [8.49, 0.73, 2.6], "O93": [9.3, 1.05, 0.1], "O96": [1.35, 7.06, 7.84], "O98": [9.87, 3.01, 1.81], "O100": [2.22, 1.47, 9.21], "O101": [5.6, 5.07, 0.79], "O106": [3.64, 3.72, 9.97], "O108": [1.89, 9.27, 9.99], "O109": [10.61, 9.96, 8.02], "Sb110": [0.33, 7.89, 3.39]}}]}